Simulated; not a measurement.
{"formula": "Ba2AgTe", "space_group": "Cmcm", "property": "band gap", "method": {"name": "HSE06, without phonons or spin–orbit coupling", "program": "dft", "known_error": "In our tests HSE06 closed several narrow gaps, of up to 0.3 eV, and an optical one of 0.75 eV. A zero can also be false where the real crystal has a lower symmetry."}, "notes": ["The calculation keeps the crystal's symmetry, so it could miss a gap that needs orbitals or charges to order, or atoms to pair."], "values": {"band_gap_eV": 0.0, "band_gap_with_spin_orbit_eV": null}, "structure": {"cell": {"a": 4.818, "b": 26.871, "c": 4.968}, "sites": [["Ba", "4c", 0, 0.0611, 0.25], ["Ba", "4c", 0, 0.3177, 0.25], ["Ag", "4c", 0, 0.47, 0.25], ["Te", "4c", 0, 0.1887, 0.25]], "relaxed_in": "r²SCAN+rVV10", "starting_structure": "a calculated one from the Alexandria database"}, "ground_state": {"method": "r²SCAN+rVV10", "program": "dft", "energy_above_hull_meV_per_atom": 66, "band_gap_eV": 0.0, "band_gap_with_spin_orbit_eV": 0.0, "magnetic_order": "none"}, "notes_on_the_results": {"notes": ["HSE06 with spin–orbit coupling wasn't run, since so plain a metal would have no gap with it either."]}, "run_times": {"this_property": ["HSE06 single point with band energies (8 atoms, 72 k-points, bands at 11 k-points): 34 s on 16 vCPUs (AMD EPYC).", "HSE06 single point (8 atoms, 72 k-points): 26 s on 16 vCPUs (AMD EPYC).", "Together these used 16 vCPU-minutes."]}}